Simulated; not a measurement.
{"formula": "Gd6Al2GeS14", "space_group": "P3", "property": "Mössbauer parameters", "of": {"nucleus": "155Gd"}, "method": {"name": "r²SCAN", "program": "dft", "known_error": "In our tests its isomer shifts missed 17 measured ones by 0.02 mm/s on average, of a range of 0.7."}, "notes": ["The parameters are for atoms at rest. Velocities are for the γ ray of 86.5 keV. The coupling is eQVzz, for the ground level's tabulated quadrupole moment Q of +1270 mb (Stone, IAEA, INDC(NDS)-0833, 2021). A site's number counts its element's sites in the structure's order.", "The isomer shift is against a source in SmPd₃, from the density at the nucleus by a straight line that is fitted to the measured shifts of 17 sites. Thirteen of those sites are in closely related silicides, and none is in an oxide. In our tests on three metals, Vzz was 0.4 to 1.6 times the measured one.", "Spin–orbit coupling is left out, which can move the gradients at and beside Gd. In our tests it moved some heavy elements' by next to nothing, and Bi's in Bi₂Se₃ by over half.", "The gradients are those of the magnetic state, whose order, uneven filling of the orbitals or slight distortion can give a site a gradient or an asymmetry that the structure's symmetry forbids.", "Where the asymmetry is near 1, the signs and Vzz's axis say little.", "The remaining notes are on the crystal's structure and ground state.", "The gap in r²SCAN is typically 20 to 30% too narrow, by our tests.", "r²SCAN can choose the wrong magnetic order, or give one to a crystal that really has none."], "caution": "The crystal's structure or ground state is in some doubt; see the notes after the results.", "values": {"sites": {"Gd1": {"isomer_shift_mm_per_s": 0.59, "quadrupole_coupling_mm_per_s": -5.51, "Vzz_1e21_V_per_m2": -12.5, "asymmetry": 0.79, "Vzz_axis": "at 35° to its shortest bond (to S)"}, "Gd2": {"isomer_shift_mm_per_s": 0.57, "quadrupole_coupling_mm_per_s": -5.33, "Vzz_1e21_V_per_m2": -12.1, "asymmetry": 0.87, "Vzz_axis": "at 43° to its shortest bond (to S)"}}, "mean_isomer_shift_mm_per_s": 0.58}, "structure": {"cell": {"a": 9.817, "c": 5.939}, "sites": [["Gd", "3d", 0.1103, 0.2983, 0], ["Gd", "3d", 0.4693, 0.4378, 0.5129], ["Al", "1a", 0, 0, 0.5861], ["Al", "1b", "1/3", "2/3", 0.7031], ["Ge", "1c", "2/3", "1/3", 0.0854], ["S", "1a", 0, 0, 0.2139], ["S", "1c", "2/3", "1/3", 0.7169], ["S", "3d", 0.0981, 0.5707, 0.9349], ["S", "3d", 0.185, 0.4265, 0.473], ["S", "3d", 0.2395, 0.1463, 0.7399], ["S", "3d", 0.4318, 0.1848, 0.2399]], "relaxed_in": "r²SCAN", "starting_structure": "a guess, made by putting other elements into another crystal's structure, and relaxing or resizing it with learned potentials"}, "ground_state": {"method": "r²SCAN", "program": "dft", "energy_above_hull_meV_per_atom": 0, "magnetic_order": "ferrimagnetic", "kind_of_order_is_decided_in_this_method": false}, "notes_on_the_results": {"notes": ["No hyperfine field is given, since in our tests at Eu and Gd its contact part was 3 to 8 times the whole measured field.", "The remaining notes are on the crystal's structure and ground state.", "The magnetic order is undecided, since the lowest states are too close to rank with confidence. Its opposed Gd moments are equal, as in an antiferromagnet, and it counts as ferrimagnetic only because no symmetry relates their sites."]}, "run_times": {"this_property": ["r²SCAN single point with electric field gradients (23 atoms, 128 k-points, spin-polarised): 4.0 min on 16 vCPUs (Intel Xeon)."]}}